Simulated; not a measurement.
{"step": "CHC* + O* → C2* + OH*", "face": "Ru(0001)", "about": "Part of a network of reactions for the thermal atomic layer deposition of Ru on itself. The slab was cut from the crystal at rev-vdW-DF2's lattice (a = 2.711, c = 4.276 Å), and is 6.4 Å thick, with its lowest 50% of atoms held. In rev-vdW-DF2's tests of this slab with Cl, CO and an adatom, a finer k-mesh than the energies' moved an energy of adsorption by up to 0.01 eV (0.5%), a wider cell (where the site was the same) by 0.01 eV (0.6%), and more held layers by 0.07 eV (3.3%), where the percentages are of those energies' mean size.", "method": "Plane-wave PAW DFT in our DFT code. rev-vdW-DF2 made the structures and vibrations, from starts that learned potentials proposed, and r²SCAN+rVV10, optB88-vdW and RPBE are single points on those structures. optB88-vdW is close kin to rev-vdW-DF2, so their agreement shows little, and RPBE has no dispersion, so it binds large fragments too weakly. A star marks what is adsorbed. Each fragment is alone in its cell on a clean face, where a film that grows is crowded and rough. Energies are electronic, with no zero-point energy unless they say so. The slab is Ru64, with its lowest 32 atoms held, in a cell of 1.02 nm² by 22.5 Å, with a dipole correction. Its k-mesh is 2×2 shifted for structures and 3×3 shifted for energies, which are extrapolated from a Gaussian smearing of 0.2 eV. Each energy had a search for lower electronic states. rev-vdW-DF2's also tested for a magnet, and the other methods have spin only where it found one. Wavenumbers are with the slab held still, so by the reduced mass the stretch of a bond to one of its atoms is too low, by up to about half where that atom is much the lighter. Reactants and products are each at their lowest found, and apart, from runs that aren't among those timed here. Atoms count as bonded within 1.22 times the sum of their covalent radii plus 0.1 Å, and hollows of different stacking aren't told apart.", "search": "The learned potential PET-MAD began 18 scans and 40 guesses with the bonds half made, and refined the lowest, which it also tried at 24 other places. Another learned potential climbed from 32 copies of the lowest tops. DFT tried 3 of the lowest paths, and a lower one may exist. Moves between sites and conformers are taken to be faster than the step. One calculator jumped between all these structures, which is the likely cause of any warning on its trajectory's energy.", "known_errors": ["Against 15 barriers of small molecules on Ru, Rh, Ir and NiAl, derived from measurements (three are those of functionals that match molecular beams, one of them RPBE), the mean absolute error was 0.41 eV (46% of the mean size) in rev-vdW-DF2, 0.50 (55%) in r²SCAN+rVV10, 0.35 (39%) in optB88-vdW and 0.16 (18%) in RPBE. On average rev-vdW-DF2 put the 7 from the gas 0.56 eV (77%) too low, the 5 splittings on the surface 0.29 eV (31%) too low and the 3 recombinations 0.28 eV (22%) too high. In rev-vdW-DF2, 29 differences between them of over 0.2 eV (0.87 on average) were 58% off, and 86% had the right sign. So rev-vdW-DF2 missed our pass mark (0.2 eV and 25%, with differences under 50% off and 85% right in sign). RPBE met it. Trends between faces are barely tested. No measured case had a halogen, a precursor or a large ligand, or was on Mo or a silicide.", "A random 162 steps were searched again on PET-MAD alone, about three times as hard and from another seed. In rev-vdW-DF2 its top was over 0.1 eV lower (about 14% of a typical barrier) in 24, and that much higher in 11. Only 10 of the lower ones were converged saddles that lead to the products, and those were at most 0.5 eV lower.", "As a test of the program alone, VASP made r²SCAN+rVV10 single points on the same structures for 1099 steps of smaller fragments without spin. Its barriers differed from our DFT code's by a mean 0.004 eV (0.6% of their mean size), and by at most 0.03."], "outcome": "The top is a saddle that was converged on DFT's forces, with a negative curvature along its mode. DFT relaxations from its two sides gave the structures before and after it. Those could stop at 0.05 eV/Å, so either may be a shelf and no true minimum.", "top_above_the_reactants_eV": {"rev-vdW-DF2": 2.16, "r²SCAN+rVV10": 2.3, "optB88-vdW": 2.15, "RPBE": 2.1, "range": "0.20 eV, 9% of their mean size (0.15 eV without RPBE)"}, "reaction_energy_eV": {"rev-vdW-DF2": 1.21, "r²SCAN+rVV10": 1.23, "optB88-vdW": 1.22, "RPBE": 1.22, "range": "0.02 eV, 2% of their mean size (0.02 eV without RPBE)", "signs": "agree"}, "rates": {"about": "By transition-state theory, at kT/h over the highest in free energy of the top and the two sides, with no tunnelling, diffusion or count of equivalent paths. Where two fragments meet, a constant is per site, and is to be multiplied by both coverages. The adsorbate's atoms vibrate harmonically on a rigid slab, with imaginary modes and those under 50 cm⁻¹ raised to that, which understates the entropy of what is loosely bound.", "°C": [200, 300, 400], "forward": {"rev-vdW-DF2_zero_point_change_to_the_top_eV": -0.15, "rev-vdW-DF2_prefactor_over_the_top_at_300_°C_per_s": "2.2e+13", "log10_rate_constant_per_s": {"rev-vdW-DF2": [-8.1, -4.3, -1.6], "r²SCAN+rVV10": [-9.7, -5.6, -2.7], "optB88-vdW": [-8.1, -4.3, -1.6], "RPBE": [-7.5, -3.8, -1.2], "range": [2.2, 1.8, 1.5], "range_without_RPBE": [1.6, 1.3, 1.1]}}, "backward": {"rev-vdW-DF2_zero_point_change_to_the_top_eV": -0.13, "rev-vdW-DF2_prefactor_over_the_top_at_300_°C_per_s": "8.5e+12", "log10_rate_constant_per_s": {"rev-vdW-DF2": [4.3, 5.8, 6.9], "r²SCAN+rVV10": [2.8, 4.6, 5.9], "optB88-vdW": [4.4, 5.9, 6.9], "RPBE": [4.9, 6.3, 7.3], "range": [2.1, 1.7, 1.4], "range_without_RPBE": [1.6, 1.3, 1.0]}}}, "in_rev-vdW-DF2": {"apart": {"CHC*": "C to 3 Ru (×2)", "O*": "O to 3 Ru", "C2*": "C to 3 Ru (×2)", "OH*": "O to 3 Ru"}, "along_the_path": {"before": {"eV_against_the_top_on_the_structures_mesh": -1.62, "parting_C2–H3_Å": 1.09, "forming_H3–O4_Å": 2.89, "bonded": "C to 3 Ru (×2); O to 3 Ru"}, "top": {"eV_against_the_top_on_the_structures_mesh": 0.0, "parting_C2–H3_Å": 1.44, "forming_H3–O4_Å": 1.22, "bonded": "C to 3 Ru (×2); O to 2 Ru"}, "after": {"eV_against_the_top_on_the_structures_mesh": -0.69, "parting_C2–H3_Å": 3.19, "forming_H3–O4_Å": 0.97, "bonded": "C to 3 Ru (×2); O to 3 Ru"}}, "at_the_top": {"bonds_to_the_slab_Å": {"C1–Ru(s)": [2.02, 2.1, 2.14], "C2–Ru(s)": [2.12, 2.39, 2.52], "O4–Ru(s)": [2.04, 2.12]}, "own_bonds_Å": {"C1–C2": 1.36, "H3–O4": 1.22}, "bader_charge_e": -1.41, "bader_charges_e": {"C1": -0.49, "C2": -0.46, "H3": 0.49, "O4": -0.95}, "work_function_eV": {"clean": 5.3, "with_it": 5.5}, "d_band_centre_of_the_bonded_atoms_when_clean_eV": -1.46, "largest_move_of_a_slab_atom_Å": 0.12, "wavenumbers_cm-1": "1492i 165 209 266 360 397 452 472 523 1064 1246 1411", "structure_Å": "C1 0.00 0.00 1.37; C2 0.98 0.88 1.69; H3 1.72 2.08 2.01; O4 2.39 3.00 1.59; Ru(s) 1.44 -0.81 0.07; Ru(s) -0.02 1.64 -0.01; Ru(s) -1.37 -0.77 0.11; Ru(s) 2.74 1.60 0.04; Ru(s) 1.39 3.95 0.07"}}, "run_times": ["a search for a fragment's poses with the learned potential PET-MAD (67 atoms): 72 s on 16 vCPUs (AMD EPYC).", "a search for a step's saddles with the learned potential PET-MAD (68 atoms): 657 s on 16 vCPUs (AMD EPYC).", "rev-vdW-DF2 search for a saddle and its ends in our DFT code, with the learned potential PET-MAD choosing the steps, 2 runs (68 atoms): 323 to 390 s each on 16 vCPUs (AMD EPYC).", "rev-vdW-DF2 relaxation of a slab in our DFT code (64 atoms): 29 s on 16 vCPUs (AMD EPYC).", "rev-vdW-DF2 single point on a slab in our DFT code, with a search for lower electronic states, 3 runs (64 to 68 atoms): 16 to 310 s each on 16 vCPUs (AMD EPYC).", "r²SCAN+rVV10 single point on a slab in our DFT code, with a search for lower electronic states, 2 runs (64 to 68 atoms): 129 to 130 s each on 16 vCPUs (AMD EPYC).", "optB88-vdW single point on a slab in our DFT code, with a search for lower electronic states, 2 runs (64 to 68 atoms): 32 to 75 s each on 16 vCPUs (AMD EPYC).", "RPBE single point on a slab in our DFT code, with a search for lower electronic states, 2 runs (64 to 68 atoms): 24 to 39 s each on 16 vCPUs (AMD EPYC).", "searches for saddles and their ends with a learned potential, and not DFT (68 atoms): 27 s on one shared H100.", "rev-vdW-DF2 force constants of an adsorbate by finite differences in our DFT code (68 atoms): 352 s on 16 vCPUs (AMD EPYC)."]}